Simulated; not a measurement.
{"formula": "InP", "space_group": "F-43m", "property": "a dopant's or impurity's charge states, levels and formation energy", "of": {"defect": "Ge on In's site"}, "series": ["Guests on In's site in InP (F-43m)", "Ge on In's site in different crystals"], "results": {"r²SCAN+rVV10": {"method": {"name": "r²SCAN+rVV10 supercell at one k-point, searched from several starting structures in PBEsol, corrected for its size, and set against HSE06's band edges, with the energies of the states that are stable or nearly so from a larger supercell of 128 atoms at four k-points", "program": "VASP 6.6.1 for the supercells and the alignment of the band edges, and our DFT code for the host's permittivities, gap in HSE06 and competing phases, with our own scripts for the search, the relaxations and the size correction", "known_error": "As it's run here, 16 levels of single donors were 0.12 eV from measured ones on average, or 39% of their mean depth. It gave no value for 4 more, which may be the harder ones. The tests of the method as it's run here weren't blind: the calculation, and our rules for which values count, were refined after results on those cases had been seen, though nothing was fitted to them. With earlier builds and no larger supercell, a blind test missed our pass mark on 20 donors, whose depths were 0.15 eV from measured ones on average (75% of the mean depth). Formation energies were checked only for 8 interstitial 3d metals in Si, and were 0.43 eV (16%) from measured ones on average, and mostly too low.", "formation_energies": "They are VASP's, all shifted by under 0.01 eV, which is our DFT code's difference from it on single points at a charge of +1, each with its own elements. That is because VASP's PAW files here are lighter."}, "values": {"host_band_gap_in_HSE06_eV": 1.42, "stable_charges": [1, 0], "transition_levels": [{"charges": "+1/0", "rests_on": "a hydrogen-like model with r²SCAN's band mass", "above_valence_band_eV": 1.41, "below_conduction_band_eV": 0.01, "kind": "shallow donor"}], "formation_energy_with_fermi_level_at_valence_band_top_eV": {"+1": -0.56, "0": 0.85}, "formation_energy_with_fermi_level_in_mid_gap_eV": 0.15, "growth_for_these_energies": {"favours_the_defect": "most", "chemical_potentials_from_elements_at_0_K_eV": {"Ge": -0.04, "In": -0.71}, "in_equilibrium_with": ["solid GeP from the Materials Project"]}}, "bader_charges": {"method": "Bader's partition of r²SCAN+rVV10's density in our DFT code, on VASP's structures and spins, in units of e. They are usually much smaller than formal charges.", "by_the_cell's_charge": {"+1": {"guest": 0.79, "atom_that_it_replaces": 0.97, "nearest_neighbours": [{"element": "P", "count": 4, "mean_charge": -0.85, "in_the_perfect_crystal": -0.97}]}}}, "second_code": {"method": "Our DFT code repeated the stable states in r²SCAN+rVV10 as single points on VASP's structures and spins, with its own PAW files and its own energies of the elements. It then searched each for a lower electronic state, with the spin free and the atoms held. The structures, the band edges, any change in a larger supercell and any hydrogen-like estimate are taken from the first calculation, so those aren't checked.", "formation_energy_from_the_elements_in_mid_gap": {"VASP_eV": 0.82, "dft_eV": 0.81, "difference_as_percent": -0.5}, "search_by_charge": {"+1": "It found no state more than 0.05 eV lower."}}}, "HSE06": {"method": {"name": "HSE06 supercell at one k-point, with the atoms relaxed from where r²SCAN+rVV10 left them after a search in PBEsol, and corrected for its size, with r²SCAN+rVV10's changes of energy in a larger supercell of 128 atoms at four k-points", "program": "Our DFT code, after the semilocal runs in VASP 6.6.1, with our own scripts for the search, the relaxations and the size correction", "known_error": "As it's run here, 19 levels of single donors were 0.10 eV from measured ones on average, or 32% of their mean depth. It gave no value for 1 more, which may be the harder ones. The tests of the method as it's run here weren't blind: the calculation, and our rules for which values count, were refined after results on those cases had been seen, though nothing was fitted to them. With an earlier build of VASP, no larger supercell and the atoms held, a blind test missed our pass mark on 20 donors, whose depths were 0.13 eV from measured ones on average (59% of the mean depth)."}, "values": {"host_band_gap_eV": 1.42, "stable_charges": [1, 0], "transition_levels": [{"charges": "+1/0", "rests_on": "a hydrogen-like model with r²SCAN's band mass", "above_valence_band_eV": 1.42, "below_conduction_band_eV": 0.0, "kind": "shallow donor"}]}}, "DD-RSH-CAM": {"method": {"name": "DD-RSH-CAM supercell at one k-point, with the atoms relaxed from where r²SCAN+rVV10 left them after a search in PBEsol, and corrected for its size, with r²SCAN+rVV10's changes of energy in a larger supercell of 128 atoms at four k-points", "program": "Our DFT code, after the semilocal runs in VASP 6.6.1, with our own scripts for the search, the relaxations and the size correction", "known_error": "As it's run here, 20 levels of single donors were 0.15 eV from measured ones on average, or 50% of their mean depth, and mostly too deep. The tests of the method as it's run here weren't blind: the calculation, and our rules for which values count, were refined after results on those cases had been seen, though nothing was fitted to them. With an earlier build of VASP, no larger supercell and the atoms held, a blind test missed our pass mark on 17 donors, whose depths were 0.19 eV from measured ones on average (79% of the mean depth)."}, "values": {"host_band_gap_eV": 1.45, "stable_charges": [1, 0], "transition_levels": [{"charges": "+1/0", "rests_on": "a hydrogen-like model with r²SCAN's band mass", "above_valence_band_eV": 1.45, "below_conduction_band_eV": 0.0, "kind": "shallow donor"}]}}}, "agreement": "The functionals r²SCAN+rVV10, HSE06 and DD-RSH-CAM agree that this defect can turn positive (a donor level), and that it is stable at a charge of +1 and 0. A level counts here however deep it is, and needn't dope the crystal. The one level that can be compared is (+1/0): r²SCAN+rVV10, HSE06 and DD-RSH-CAM make it shallow by the same hydrogen-like model, and differ by 1% of the gap. These results aren't independent: the hybrids start from r²SCAN+rVV10's structures and spins, or from each other's, and try no other charge, and r²SCAN+rVV10 takes HSE06's band edges.", "formation_energy_from_the_elements_in_mid_gap": {"about": "The guest comes from its element at 0 K, and any atom that it replaces returns to its own, so no compound limits their chemical potentials. The Fermi level is in the middle of HSE06's gap, and each method has its own lowest charge there. The elements have r²SCAN's structures and magnetic orders in each method, but for weak moments and moves worth under 0.05 eV, and any change that r²SCAN found in a larger supercell is added in each. Unless it's noted otherwise, the r²SCAN and rev-vdW-DF2 values are VASP's, shifted by our DFT code's difference from it on single points in r²SCAN. The HSE06 value comes from the same code and supercells as its levels, with no dispersion forces. The rev-vdW-DF2 value comes from single points in VASP on r²SCAN's structures and spins, at each charge within 0.5 eV of the lowest in r²SCAN. HSE06's and rev-vdW-DF2's formation energies haven't been checked against measurements.", "r²SCAN+rVV10": {"program": "VASP, shifted towards our DFT code", "charge": 1, "energy_eV": 0.81}, "HSE06": {"program": "our DFT code", "charge": 1, "energy_eV": 0.7, "by_charge_with_fermi_level_at_valence_band_top_eV": {"+1": -0.01}}, "rev-vdW-DF2": {"program": "VASP, shifted towards our DFT code", "charge": 1, "energy_eV": 0.47}, "agreement": {"on_the_sign": "they agree", "spread_eV": 0.34, "spread_as_percent_of_the_mean_size": 52}}, "explaining_quantities": {"about": "These are for the first supercell, and the charges that came out stable, except those whose energy is only an estimate. Each functional relaxes from the last one's structure, and stops once it's predicted to gain under 8 meV more (16 in r²SCAN, after its first step), so distances may be a few hundredths of an Å off its own minimum, or still the last one's. One k-point can split bonds that should be equal, by as much as 6% for a soft centre in a narrow gap, and so a splitting of that size doesn't show a real distortion. A guest's move off its site may be false too. Orbitals are Kohn–Sham ones at the supercell's one k-point, which misses the band edges, and count from that functional's own valence-band top with no correction for the cell's charge, so they aren't transition levels. The nearest atoms needn't all be bonded.", "host_band_edges_on_r²SCAN+rVV10's_structure_with_the_mean_potentials_aligned": {"r²SCAN+rVV10": {"valence_band_top_eV": 0.0, "conduction_band_bottom_eV": 1.06}, "HSE06": {"valence_band_top_eV": -0.24, "conduction_band_bottom_eV": 1.18}}, "host_static_permittivity_in_r²SCAN_principal_values": [12.5, 12.5, 12.5], "r²SCAN+rVV10": {"moments_and_shares": "within VASP's atomic spheres", "nearest_atoms_of_the_replaced_atom_Å": {"P": [2.54, 2.55, 2.55, 2.55]}, "by_charge": {"+1": {"no_atom_moved_in_this_functional": true, "nearest_atoms_Å": {"P": [2.39, 2.39, 2.39, 2.39]}, "guest_off_its_site_Å": 0.01, "largest_move_of_a_host_atom_Å": 0.17, "the_cell's_moment_μB": 0, "highest_filled_orbital": {"eV": -0.15, "percent_on_the_guest": 0}, "lowest_empty_orbital": {"eV": 1.43, "percent_on_the_guest": 24}}}}, "HSE06": {"moments_and_shares": "Hirshfeld's and Voronoi's, in our DFT code", "nearest_atoms_of_the_replaced_atom_Å": {"P": [2.54, 2.55, 2.55, 2.55]}, "by_charge": {"+1": {"no_atom_moved_in_this_functional": true, "nearest_atoms_Å": {"P": [2.39, 2.39, 2.39, 2.39]}, "guest_off_its_site_Å": 0.01, "largest_move_of_a_host_atom_Å": 0.17, "the_cell's_moment_μB": 0, "highest_filled_orbital": {"eV": -0.2, "percent_on_the_guest": 0}, "lowest_empty_orbital": {"eV": 1.94, "percent_on_the_guest": 14}}}}, "DD-RSH-CAM": {"moments_and_shares": "Hirshfeld's and Voronoi's, in our DFT code", "nearest_atoms_of_the_replaced_atom_Å": {"P": [2.54, 2.55, 2.55, 2.55]}, "by_charge": {"+1": {"no_atom_moved_in_this_functional": true, "nearest_atoms_Å": {"P": [2.39, 2.39, 2.39, 2.39]}, "guest_off_its_site_Å": 0.01, "largest_move_of_a_host_atom_Å": 0.17, "the_cell's_moment_μB": 0, "highest_filled_orbital": {"eV": -0.19, "percent_on_the_guest": 0}, "lowest_empty_orbital": {"eV": 2.04, "percent_on_the_guest": 14}}}}}, "structure": {"host": {"relaxed_in": "r²SCAN+rVV10", "relaxed_by": "our DFT code", "cell": {"a": 5.886}, "sites": [["In", "4a", 0, 0, 0], ["P", "4c", 0.25, 0.25, 0.25]], "starting_structure": "a measured one from the Crystallography Open Database"}, "defect_in_r²SCAN+rVV10": {"supercell_vectors_Å": [[-8.829, 0.0, 8.829], [0.0, 8.829, 8.829], [-8.829, 8.829, 0.0]], "the_16_nearest_atoms_from_the_guest_by_charge_Å": {"+1": [["P", 1.38, 1.38, 1.37], ["P", -1.38, 1.38, -1.37], ["P", 1.38, -1.37, -1.38], ["P", -1.38, -1.38, 1.38], ["In", 2.93, -2.92, 0.02], ["In", -2.93, -2.92, -0.03], ["In", -2.93, 0.04, 2.93], ["In", -0.03, -2.92, -2.94], ["In", 0.03, -2.93, 2.93], ["In", 2.93, -0.01, 2.93], ["In", 2.93, 0.04, -2.94], ["In", 2.93, 2.94, -0.03], ["In", -2.94, -0.01, -2.93], ["In", -0.03, 2.94, 2.93], ["In", 0.02, 2.94, -2.93], ["In", -2.93, 2.94, 0.02]]}}}, "notes": {"on all the methods": ["Charges from +1 to −1 were calculated, in a supercell of 54 atoms whose images lie 12.5 Å apart. There, at one mean-value k-point, away from Γ, VASP relaxed 19 defect structures with PBEsol, and then, with r²SCAN+rVV10, the best at each charge that the defect held. A relaxation stops, often at its first step in the second functional, once it is predicted to gain under 4 meV more in the first or 8 meV in the second (16 after its first step), and that gain is counted. One that runs out of steps may have up to 50 meV left. The size correction (after Kumagai and Oba) uses a static permittivity of 12.5. Of the structures in PBEsol, 8 began from random distortions, at charges of +1 and 0. Where PBEsol left other forms near the best there, the lowest few were relaxed in r²SCAN+rVV10 too. That stage found no clearly lower state that is counted.", "At a charge of +1, it has 4 P at 2.39 Å, where In had 4 P at 2.55 Å.", "Only the nearest neighbours are listed, so longer bonds may be left out.", "Every value leaves out spin–orbit coupling, which in r²SCAN+rVV10 narrows the host's gap by 0.03 eV (3%).", "The host was relaxed with its symmetry kept. On a coarser k-mesh that both codes took, VASP's gap with the supercell's PAW files differs from our DFT code's in HSE06 by −0.004 eV (−0.2%), and in DD-RSH-CAM by −0.016 eV (−1.1%).", "DD-RSH-CAM's share of exact exchange comes from the electronic permittivity in r²SCAN, and wasn't made self-consistent. Fitted to the screening in the random-phase approximation on r²SCAN's bands, its inverse range is 1.20 Å⁻¹.", "The search can still miss a lower structure. In 91 settled defects of a random sample, twelve further random starting structures at each charge that they held lowered the least energy at some Fermi level by over 0.1 eV in 11, in r²SCAN's first supercell. The median of those falls was 0.4 eV (17% of the gap), and the largest 1.9 eV. Counting unstable charges too, 27 of 424 states fell by over 0.1 eV. This record's values include no such further random structures.", "To scale any error here, 0.1 eV is 7.1% of this crystal's gap in HSE06. The tests and other runs of ours that the methods' notes cite mostly used earlier builds of the programs."], "on r²SCAN+rVV10": ["Aligned by the mean electrostatic potential, HSE06's valence-band top lies 0.24 eV below r²SCAN+rVV10's, and its conduction-band bottom 0.12 eV above r²SCAN+rVV10's, whose gap is 1.06 eV with the supercell's settings. Unless it is said below, a deep level stays put while those edges move, so its depth changes by that edge's shift.", "With r²SCAN+rVV10, VASP also relaxed the states that are stable or nearly so in a larger supercell, of 128 atoms whose images lie 16.6 Å apart, and corrected them likewise. That changed their energies by −0.06 eV at +1, +0.05 eV at 0 and +0.04 eV at 0 with the electron trapped. In that cell they and the perfect crystal were last relaxed with four k-points in place of one, which by itself changed their energies by up to 0.03 eV, except that a state with a trapped or a widely spread carrier kept one, and takes that change from a state without it. In the larger cell the electron gains nothing by trapping itself. The results include those changes, while the structures are the first cell's. Any other charge takes the change of the nearest one that was repeated without a trapped carrier. Counting from the valence-band top, the first cell alone gave (+1/0) at 1.35 eV.", "The level (+1/0) is shallow: no deeper state of its electron was found by a search that began in PBEsol, and a hydrogen-like model with a calculated band mass of 0.097 free-electron masses binds it by under 0.01 eV.", "With the Fermi level at the valence-band top, the formation energy is 2.85 eV at a charge of −1. By these runs that charge is never stable, and in a larger cell the defect may not keep it.", "With the Fermi level less than 0.56 eV above the valence-band top its energy is below zero, so it would form until it had pushed the Fermi level back.", "The chemical potentials rest on energies at 0 K in r²SCAN+rVV10, by our DFT code, of the elements, the host and any competing phases, each relaxed within its symmetry and searched for lower magnetic states in small cells. Those phases were picked from lists of known and predicted crystals by earlier calculations and learned potentials' estimates, so one may have been missed. Unmeasured cells that seem to be only the host with a little of the guest weren't counted.", "The formation energy depends only on the difference between the two chemical potentials, and other pairs may give the same."], "on HSE06": ["Our DFT code then relaxed the perfect cell and four of the defect's structures in HSE06, on the same lattice but without dispersion forces. The perfect cell's atoms hardly moved. The valence-band top is the perfect cell's highest level, moved by HSE06's step from its k-point to the true top, and the gap of 1.4 eV is HSE06's by our DFT code.", "At each structure's end our DFT code searched for a lower electronic state, with the net spin free. The atoms were held in that search, so it can miss a state that is lower only once they have moved. For the states that count it found none more than 0.03 eV lower.", "With r²SCAN+rVV10, VASP also relaxed the states that are stable or nearly so in a larger supercell, of 128 atoms whose images lie 16.6 Å apart, and corrected them likewise. That changed their energies by −0.06 eV at +1 and +0.05 eV at 0. In that cell they and the perfect crystal were last relaxed with four k-points in place of one, which by itself changed their energies by up to 0.03 eV, except that a state with a trapped or a widely spread carrier kept one, and takes that change from a state without it. In the larger cell the electron gains nothing by trapping itself. HSE06 wasn't run in that cell, and its energies at those charges are given the same changes. Any other charge takes the change of the nearest one that was repeated without a trapped carrier. Where its own electron is spread and not trapped, that state takes the change of the one without it.", "As the Fermi level rises through the gap, the defect's charge goes from +1 to 0. (+1/0) is shallow: no deeper state of its electron was found, and a hydrogen-like model with a calculated band mass of 0.097 free-electron masses binds it by under 0.01 eV. No negative state was found to be stable in the gap (though the crossing (+1/−1) lies only 0.36 eV inside the conduction band).", "Counting from the valence-band top, the study from r²SCAN+rVV10's energies, in the same gap, has (+1/0) shallow, under 0.01 eV from the conduction-band bottom by a hydrogen-like model.", "The defect's own relaxation in HSE06 gained 0.00 eV at +1, 0.00 eV at 0 and 0.01 eV at −1.", "A shallow level's depth isn't the hybrid's own, since the model takes the mass and permittivity that the study in r²SCAN used."], "on DD-RSH-CAM": ["Our DFT code then relaxed the perfect cell and four of the defect's structures in DD-RSH-CAM, on the same lattice but without dispersion forces. The perfect cell's atoms hardly moved. The valence-band top is the perfect cell's highest level, moved by DD-RSH-CAM's step from its k-point to the true top, and the gap of 1.5 eV is DD-RSH-CAM's by our DFT code. DD-RSH-CAM's share of exact exchange falls from 100% at short range to 10% at long range, which is the inverse of the crystal's electronic permittivity, and is half way between at 0.4 Å.", "At each structure's end our DFT code searched for a lower electronic state, with the net spin free. The atoms were held in that search, so it can miss a state that is lower only once they have moved. For the states that count it found none more than 0.03 eV lower.", "With r²SCAN+rVV10, VASP also relaxed the states that are stable or nearly so in a larger supercell, of 128 atoms whose images lie 16.6 Å apart, and corrected them likewise. That changed their energies by −0.06 eV at +1 and +0.05 eV at 0. In that cell they and the perfect crystal were last relaxed with four k-points in place of one, which by itself changed their energies by up to 0.03 eV, except that a state with a trapped or a widely spread carrier kept one, and takes that change from a state without it. In the larger cell the electron gains nothing by trapping itself. DD-RSH-CAM wasn't run in that cell, and its energies at those charges are given the same changes. Any other charge takes the change of the nearest one that was repeated without a trapped carrier. Where its own electron is spread and not trapped, that state takes the change of the one without it.", "As the Fermi level rises through the gap, the defect's charge goes from +1 to 0. (+1/0) is shallow: no deeper state of its electron was found, and a hydrogen-like model with a calculated band mass of 0.097 free-electron masses binds it by under 0.01 eV. No negative state was found to be stable in the gap (though the crossing (+1/−1) lies only 0.40 eV inside the conduction band).", "Counting from the valence-band top, the study from r²SCAN+rVV10's energies, in HSE06's gap of 1.4 eV, has (+1/0) shallow, under 0.01 eV from the conduction-band bottom by a hydrogen-like model.", "The defect's own relaxation in DD-RSH-CAM gained 0.00 eV at +1, 0.00 eV at 0 and 0.00 eV at −1.", "A shallow level's depth isn't the hybrid's own, since the model takes the mass and permittivity that the study in r²SCAN used."]}, "run_times": ["HSE06 single point, with a search for lower states, in our DFT code (54 atoms): 141 s on 8 vCPUs (AMD EPYC).", "HSE06 relaxation, with a search for lower states, in our DFT code (54 atoms): 51 s on 8 vCPUs (AMD EPYC).", "HSE06 band edges of the host in our DFT code (2 atoms): 5 s on 16 vCPUs (AMD EPYC).", "HSE06 relaxation, with a search for lower states, in our DFT code, 4 runs (54 atoms): 11 to 22 s each on one H200.", "DD-RSH-CAM single point, with a search for lower states, in our DFT code (54 atoms): 185 s on 8 vCPUs (AMD EPYC).", "DD-RSH-CAM relaxation, with a search for lower states, in our DFT code (54 atoms): 76 s on 8 vCPUs (AMD EPYC).", "DD-RSH-CAM band edges of the host in our DFT code (2 atoms): 6 s on 16 vCPUs (AMD EPYC).", "DD-RSH-CAM relaxation, with a search for lower states, in our DFT code, 4 runs (54 atoms): 20 to 21 s each on one H200.", "HSE06 single point of a reference in our DFT code, 2 runs (1 to 2 atoms): 15 to 16 s each on 8 vCPUs (AMD EPYC).", "r²SCAN+rVV10 single point, with a search for lower states, in our DFT code, 2 runs (54 atoms): 41 to 53 s each on 8 vCPUs (AMD EPYC).", "r²SCAN+rVV10 single point of a reference in our DFT code, 2 runs (1 to 2 atoms): 3 to 5 s each on 8 vCPUs (AMD EPYC, Intel Xeon)."]}